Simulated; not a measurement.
{"formula": "Ba2NiOsO6", "space_group": "P-3m1", "property": "orbital make-up of the electronic states", "method": {"name": "r²SCAN+U (U = 2.4 eV on Ni), with Löwdin's projections of the states", "program": "our DFT code", "known_error": "In our tests on eleven compounds of Cr to Ni, VASP's U, which acts on other orbitals than our DFT code's, gave the d states 1 to 9 points more of the valence edge, in one made the lowest empty state another band's, and moved the d states' centre up by up to 0.4 eV and the anion's p down by up to 0.6 in the five where those were compared, while another choice of orbitals often changes a share by 10 to 60% of itself."}, "notes": ["Our DFT code projects the states on free atoms' orbitals, made orthogonal by Löwdin's method, and our own script averages over energy, so counts and shares are approximate.", "A shell's centre is the mean energy of the middle 80% of its filled states, over all its element's atoms, and its marks are the means around their 10% and 90% points. Its count includes its share of the bonds, so a formally empty shell has one too.", "What a shell has below the lowest energy that is counted, as in the 2s bands of N, O and F, is left out, so its count can be short.", "Energies are from the Fermi level, and states are counted down to −12 eV, or −17 for Ba 5p. A shell may have gaps between its marks, so its centre is a mean and needn't be a level. Weight in a distant band can pull a mark far out, and the centre too.", "The U lowers the filled states of the shell that it acts on and raises the empty ones, so these figures depend on its size.", "Densities of states are of both spins, and are converged to about 5%, except beside narrow peaks and in dips. Those at the Fermi level are averaged over about 0.1 eV, so beside a steep edge they take in its tail.", "The rest of the states lies in shells that aren't named, such as most elements' outer s, or in no orbital, as between the atoms. Most metals' empty p shells aren't projected on, so their neighbours' counts and shares take in part of that weight.", "The empty d shell of Ba is projected on for the shares, and not for the counts.", "The d shell of Ba is wide enough to take in part of the neighbours' states, so its weight at the Fermi level can be too high.", "These states are calculated without spin–orbit coupling, which would split Ba 5p and Os 5d.", "The remaining notes are on the crystal's structure and ground state.", "The magnetic orders were compared without spin–orbit coupling, which is strong on Os, and can change which is lowest.", "r²SCAN+U can choose the wrong magnetic order, or give one to a crystal that really has none."], "caution": "The crystal's structure or ground state is in some doubt; see the notes after the results.", "structure": {"cell": {"a": 5.742, "c": 14.095}, "sites": [["Ba", "2c", 0, 0, 0.2489], ["Ba", "2d", "1/3", "2/3", 0.0901], ["Ba", "2d", "1/3", "2/3", 0.4032], ["Ni", "1a", 0, 0, 0], ["Ni", "2d", "1/3", "2/3", 0.6516], ["Os", "1b", 0, 0, 0.5], ["Os", "2d", "1/3", "2/3", 0.8417], ["O", "6i", 0.1588, 0.8412, 0.5772], ["O", "6i", 0.1722, 0.8278, 0.9166], ["O", "6i", 0.5145, 0.4855, 0.2449]], "relaxed_in": "r²SCAN+U (U = 2.4 eV on Ni)", "starting_structure": "a measured one from the Crystallography Open Database"}, "values": {"filled_shells": {"Ba 5p": {"electrons_per_atom": 5.9, "centre_eV": -11.82, "lower_mark_eV": -12.2, "upper_mark_eV": -10.5}, "Ni 3d": {"electrons_per_atom": 8.2, "centre_eV": -3.96, "lower_mark_eV": -6.4, "upper_mark_eV": -1.9}, "Os 5d": {"electrons_per_atom": 5.1, "centre_eV": -5.3, "lower_mark_eV": -7.1, "upper_mark_eV": -0.2}, "O 2p": {"electrons_per_atom": 5.1, "centre_eV": -3.6, "lower_mark_eV": -6.6, "upper_mark_eV": -1.6}}, "states_at_the_fermi_level_per_eV_per_atom": 0.53, "mean_states_per_eV_per_atom_in_ranges_from_the_fermi_level": {"−1.5 to 0 eV": 0.22, "−0.3 to 0 eV": 0.58, "0 to 0.3 eV": 0.34, "0 to 1.5 eV": 0.27}, "shares_at_the_fermi_level_percent": {"O 2p": 47, "Os 5d": 44, "Ba 5d": 4, "Ni 3d": 2, "the rest": 3}, "states_at_the_fermi_level_per_eV_per_atom_of_its_element": {"Ba 5d": 0.094, "Ni 3d": 0.1, "Os 5d": 2.36, "O 2p": 0.42}}, "ground_state": {"method": "r²SCAN+U", "program": "our DFT code", "energy_above_hull_meV_per_atom": 0, "magnetic_order": "ferrimagnetic", "kind_of_order_is_decided_in_this_method": false}, "notes_on_the_results": {"notes": ["Within 1.5 eV of the Fermi level the density of states, per eV and atom and averaged over about 0.1 eV, is highest (0.64) at the lower end of that range. Unaveraged, it is under 0.002, as in a gap or a very light band, from about −1.06 to −0.51 eV.", "The remaining notes are on the crystal's structure and ground state.", "The magnetic order is undecided, since the lowest states are too close to rank with confidence.", "The Os ions lie on a symmetry axis and, by a rough count from the net moment, may have their d level partly filled. Uniform strains that split it led to no clearly lower state, but no run started from a Jahn–Teller distortion that alternates from ion to ion. So r²SCAN+U could have missed a gap that needs such a distortion, or an order of the orbitals or charges.", "The electrons with a U may settle in several states, and this is the lowest that a search found in this cell.", "The ground state's Fermi level lies about 0.2 eV below a gap of about 0.5 eV, with 3 holes between them for every 30 atoms.", "The crystal comes out as a metal with its U, which suits insulators: a U favours moments, and an order of charges or orbitals that would open a gap can be missed.", "Spin–orbit coupling takes the ground state's density of states at the Fermi level from 0.53 to 0.37 per eV per atom. So large a change may come from a sharp peak, and is then unreliable."]}, "run_times": {"this_property": ["Our DFT code, r²SCAN+U single point with density of states, 2 runs (30 atoms, 147 k-points, 845-point k-mesh for the density of states, spin-polarised): 2.2 to 2.3 min each on 16 vCPUs (AMD EPYC).", "Of these, the runs added for the analysis of the shells (methods run: r²SCAN+U) used 35 vCPU-minutes.", "Of these, the runs added for the analysis of the Fermi level (methods run: r²SCAN+U) used 36 vCPU-minutes.", "A calculation may also rest on runs that weren't added for it."]}}